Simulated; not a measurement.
{"formula": "C11H19NO8", "space_group": "P2_1", "property": "spin–orbit splittings at the band edges", "method": {"name": "r²SCAN with spin–orbit coupling", "program": "dft", "known_error": "In our tests on 11 semiconductors with no atom heavier than tellurium, r²SCAN's split-off energies were typically 5% under the measured ones (in Carrier and Wei, arXiv:cond-mat/0403409), while its gaps are usually too narrow, and its spin splittings have had only one test against measurement (Sakano et al., arXiv:1205.3005)."}, "notes": ["The bands, and so the gap, were made self-consistent with spin–orbit coupling, with no atom moved.", "Coordinates of k are in the reciprocal axes of the conventional cell.", "The remaining notes are on the crystal's structure and ground state.", "In a crystal of molecules, the gap in r²SCAN+rVV10 was typically 35 to 45% narrower than by G₀W₀ in our tests."], "structure": {"cell": {"a": 7.236, "b": 8.884, "c": 10.034, "beta": 95.68}, "sites": [["C", "2a", 0.006, 0, 0.218], ["C", "2a", 0.0373, 0.4274, 0.3498], ["C", "2a", 0.0516, 0.8884, 0.135], ["C", "2a", 0.1179, 0.3456, 0.9542], ["C", "2a", 0.183, 0.5437, 0.8236], ["C", "2a", 0.1901, 0.1898, 0.9163], ["C", "2a", 0.2, 0.6445, 0.4508], ["C", "2a", 0.2874, 0.3856, 0.5224], ["C", "2a", 0.3535, 0.4781, 0.299], ["C", "2a", 0.3725, 0.1464, 0.9946], ["C", "2a", 0.4703, 0.4241, 0.6042], ["H", "2a", 0.0125, 0.9979, 0.7345], ["H", "2a", 0.0522, 0.3105, 0.3208], ["H", "2a", 0.0582, 0.9379, 0.5734], ["H", "2a", 0.0817, 0.1093, 0.9376], ["H", "2a", 0.0986, 0.3471, 0.061], ["H", "2a", 0.1061, 0.6435, 0.5289], ["H", "2a", 0.141, 0.7081, 0.3641], ["H", "2a", 0.1771, 0.3845, 0.5891], ["H", "2a", 0.2284, 0.0396, 0.3466], ["H", "2a", 0.2994, 0.2717, 0.4828], ["H", "2a", 0.3108, 0.8408, 0.1954], ["H", "2a", 0.2984, 0.5513, 0.2174], ["H", "2a", 0.3222, 0.2383, 0.7598], ["H", "2a", 0.3348, 0.6878, 0.4891], ["H", "2a", 0.3585, 0.3622, 0.2639], ["H", "2a", 0.4077, 0.0326, 0.9626], ["H", "2a", 0.4892, 0.5174, 0.3404], ["H", "2a", 0.4836, 0.1423, 0.1766], ["H", "2a", 0.4816, 0.2233, 0.9675], ["O", "2a", 0.0938, 0.0662, 0.3268], ["O", "2a", 0.2044, 0.8085, 0.1286], ["O", "2a", 0.2103, 0.1819, 0.7782], ["O", "2a", 0.2537, 0.4579, 0.9289], ["O", "2a", 0.2758, 0.641, 0.7754], ["O", "2a", 0.3564, 0.1515, 0.1338], ["O", "2a", 0.4257, 0.0245, 0.4324], ["O", "2a", 0.503, 0.341, 0.706], ["N", "2a", 0.2233, 0.4854, 0.4062]], "relaxed_in": "r²SCAN+rVV10", "starting_structure": "a measured one from the Crystallography Open Database"}, "values": {"r²SCAN_gap_without_the_coupling_eV": 3.77, "r²SCAN_gap_with_the_coupling_eV": 3.77, "valence_top_at": "zone-boundary point k = (0.5, 0, 0)", "conduction_bottom_at": "Γ", "valence_spin_splitting_meV": 0, "valence_spin_splitting_coefficient_α_eV_Å": "under 0.05", "conduction_spin_splitting_meV": 0, "conduction_spin_splitting_coefficient_α_eV_Å": "under 0.05"}, "ground_state": {"method": "r²SCAN+rVV10", "program": "dft", "energy_above_hull_meV_per_atom": 199, "magnetic_order": "none"}, "notes_on_the_results": {"notes": ["Without the coupling, neither edge is a threefold level that lies clear of the other bands, so no split-off energy is given.", "Spins at the valence edge: the band's two branches lie within 1 meV of each other. Near the zone-boundary point k = (0.5, 0, 0) they have no splitting that is linear in k, or one with a coefficient under 0.05 eV Å.", "Spins at the conduction edge: the band's two branches lie within 1 meV of each other. Near Γ they have no splitting that is linear in k, or one with a coefficient under 0.05 eV Å.", "The remaining notes are on the crystal's structure and ground state.", "Its volume ends 6% smaller than in the measured structure from which it began. The calculation leaves out thermal and zero-point expansion."]}, "run_times": {"this_property": ["r²SCAN single point, 2 runs (78 atoms): 19 s (16 k-points) and 37 s (60 k-points) on 16 vCPUs (Intel Xeon).", "r²SCAN single point with band energies, 2 runs (78 atoms, 16 k-points): 35 s (bands at 20 k-points) and 41 s (bands at 69 k-points) on 16 vCPUs.", "r²SCAN+SOC single point with band energies (78 atoms, 16 k-points, with a search for the band edges over many further k-points): 2.5 min on 16 vCPUs (AMD EPYC).", "Together these used 76 vCPU-minutes."]}}